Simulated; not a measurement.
{"material": "amorphous Co₆₁Ti₁₈Zr₁₁Hf₁₀", "nominal_atomic_percent": {"Co": 61.0, "Hf": 10.0, "Ti": 18.0, "Zr": 11.0}, "how_its_cells_were_made": "The learned potential PET-OMat-S 1.0 cooled 4 melts of about 100 atoms (starting temperature 1900 to 2100 K) at 15 to 17 K/ps, with its pressure corrected to DFT's, to 45% of their starting temperature, and then to 300 K in a few ps. VASP, in r²SCAN at one k-point, with collinear spin from a ferromagnetic start, then relaxed each glass's atoms and volume at 0 K. So fast a quench leaves more disorder than a real glass has, and the composition may really crystallise or unmix.", "cell": "Number 2 of 4. One cell's values scatter about the glass's.", "atoms_in_the_cell": {"Co": 62, "Hf": 10, "Ti": 18, "Zr": 11}, "structure": {"method": "A learned potential's quench, relaxed in r²SCAN by VASP.", "cubic_cell_side_angstrom": 11.191, "positions_angstrom": {"Co": [[4.62, 7.51, 8.36], [9.04, 0.81, 2.12], [0.2, 6.56, 8.51], [4.49, 0.38, 11.15], [8.44, 2.26, 0.3], [4.25, 1.57, 6.44], [7.01, 3.99, 10.19], [4.53, 5.81, 4.52], [3.33, 2.16, 0.9], [4.92, 0.22, 8.2], [5.98, 11.01, 5.78], [6.91, 10.91, 3.44], [0.57, 9.43, 8.38], [2.91, 1.94, 3.48], [3.28, 9.47, 0.23], [9.66, 2.89, 4.09], [5.6, 1.85, 4.52], [3.07, 8.91, 3.63], [1.55, 7.78, 10.21], [6.93, 0.37, 0.93], [3.82, 1.86, 9.48], [10.67, 8.38, 0.79], [2.63, 5.35, 0.99], [9.28, 5.49, 9.5], [1.63, 0.96, 5.33], [2.0, 9.55, 6.22], [0.05, 1.38, 8.86], [0.02, 5.57, 2.36], [8.79, 6.94, 0.87], [2.32, 3.21, 7.94], [5.23, 5.43, 9.19], [8.75, 5.26, 2.9], [9.13, 9.62, 7.87], [5.36, 8.7, 4.67], [10.12, 3.3, 1.89], [7.14, 10.78, 7.84], [10.56, 3.23, 10.73], [10.91, 10.37, 1.82], [8.96, 1.08, 7.61], [6.68, 5.17, 3.84], [6.44, 8.01, 0.72], [8.54, 6.47, 5.21], [5.03, 1.13, 2.39], [3.1, 9.48, 8.99], [0.2, 4.13, 8.65], [7.39, 4.78, 8.04], [3.83, 5.5, 7.05], [9.48, 10.2, 3.84], [8.79, 4.6, 0.46], [5.54, 3.91, 5.6], [11.07, 1.3, 0.75], [7.68, 9.51, 10.23], [8.6, 6.99, 7.52], [2.28, 7.63, 7.84], [0.99, 3.38, 4.03], [1.04, 7.35, 4.31], [1.28, 5.38, 6.49], [6.63, 1.91, 6.91], [5.82, 2.58, 0.68], [4.41, 7.02, 2.51], [6.93, 8.47, 8.12], [9.94, 5.16, 7.12]], "Hf": [[1.71, 7.93, 1.7], [11.15, 2.7, 6.42], [0.21, 5.68, 11.04], [9.84, 8.13, 9.7], [1.09, 10.36, 10.6], [6.12, 6.53, 6.45], [7.42, 2.78, 2.7], [2.24, 0.5, 7.8], [7.91, 9.08, 5.66], [3.01, 3.57, 5.53]], "Ti": [[9.09, 3.07, 8.78], [2.21, 5.6, 3.51], [11.14, 1.2, 3.55], [8.35, 9.55, 1.45], [1.62, 2.57, 10.21], [10.76, 10.89, 6.66], [6.87, 7.5, 3.37], [0.88, 9.82, 4.17], [5.02, 3.47, 7.95], [2.44, 5.43, 8.96], [3.15, 7.38, 5.59], [10.62, 5.19, 4.72], [1.37, 3.36, 1.7], [5.42, 9.62, 9.88], [4.64, 9.4, 6.95], [4.27, 3.92, 10.69], [7.1, 6.81, 9.79], [3.78, 10.98, 4.63]], "Zr": [[2.37, 0.01, 1.98], [5.14, 9.67, 2.02], [6.64, 1.41, 9.66], [8.42, 0.92, 5.13], [4.1, 7.11, 10.94], [9.92, 7.77, 3.27], [10.91, 7.86, 6.42], [6.44, 5.49, 1.16], [9.44, 0.13, 10.08], [4.39, 3.86, 2.64], [8.1, 3.82, 5.78]]}}, "density": {"method": "The volume that VASP's r²SCAN gave after the learned potential's quench.", "known_error": "Against 31 measured amorphous metals it was 3% high on average, and its root-mean-square error in a change was 9%.", "g_per_cm3": 8.65}}